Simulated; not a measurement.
{"formula": "Sc4Ni2InGe4", "space_group": "C2/m", "property": "relaxed structure and formation energy", "method": {"name": "r²SCAN", "program": "dft", "known_error": "On alloys and other crystals with few anions or none in our tests, it missed measured formation enthalpies by 0.05 eV per atom and volumes by 1.5% on average. Its competing phases and elements may have used any of our builds. Put on one zero, their energies agreed within 0.13 meV per atom in nine of ten, but about one magnetic run in fifty ended in another state."}, "notes": ["A learned potential took the relaxation's first steps, and DFT finished it. No distortion of lower symmetry was looked for, except any that an order of spins or orbitals brings, so the crystal may be unstable against one.", "The hull is built from a list of measured and predicted phases of these elements, in the same method. Most of those were relaxed by a learned potential and then loosely by DFT, which in a few left the potential's cell as it was.", "In our tests the cohesive energies of 22 transition metals missed by 0.4 eV per atom on average, and a compound carries its elements' errors in proportion.", "The states at the Fermi level are averaged over about 0.1 eV.", "A label such as Sc1 counts that element's sites, in the structure's order.", "Our list of phases has no other structure of this formula, so none was compared."], "structure": {"cell": {"a": 14.792, "b": 3.988, "c": 6.778, "beta": 107.97}, "sites": [["Sc", "4i", 0.3434, 0, 0.0674], ["Sc", "4i", 0.4111, 0, 0.6139], ["Ni", "4i", 0.2221, 0, 0.6172], ["In", "2a", 0, 0, 0], ["Ge", "4i", 0.0691, 0, 0.6594], ["Ge", "4i", 0.1972, 0, 0.2454]], "relaxed_in": "r²SCAN", "before_relaxation": {"source": "a calculated one, made by putting other elements into a structure from the Materials Project or the Crystallography Open Database and relaxing it with the learned potential PET-OMat", "space_group": "C2/m", "cell": {"a": 14.865, "b": 4.019, "c": 6.796, "beta": 107.74}, "sites": [["Sc", "4i", 0.3441, 0, 0.0684], ["Sc", "4i", 0.4125, 0, 0.6142], ["Ni", "4i", 0.2222, 0, 0.6169], ["In", "2a", 0, 0, 0], ["Ge", "4i", 0.069, 0, 0.6601], ["Ge", "4i", 0.1965, 0, 0.2442]]}}, "values": {"formation_energy_eV_per_atom": -0.797, "energy_above_hull_meV_per_atom": 0, "cohesive_energy_eV_per_atom": 4.74, "band_gap_eV": 0.0, "states_at_fermi_level_per_eV_per_atom": 0.28, "unenhanced_sommerfeld_coefficient_mJ_per_K2_per_mol_of_atoms": 0.65, "density_g_per_cm3": 6.13, "volume_Å3_per_atom": 17.29, "magnetic_order": "none", "dimensions_of_bonding": 3, "is_polar": false, "nearest_neighbours_Å": {"Ni–Ge": 2.36, "Sc–Ge": 2.76, "In–Ge": 2.8}, "neighbours": {"Sc1": "5 Ge (2 at 2.76, 1 at 2.78 and 2 at 2.84 Å), 3 Ni (1 at 3.03 and 2 at 3.28 Å), 2 In at 3.19 Å and 5 Sc at 3.30 to 3.61 Å", "Sc2": "7 Ge at 2.80 to 3.37 Å, 3 Ni (1 at 2.80 and 2 at 2.90 Å), 2 In at 3.23 Å and 4 Sc at 3.44 to 3.61 Å", "Ni": "4 Ge (2 at 2.36, 1 at 2.37 and 1 at 2.43 Å), 4 Sc (1 at 2.80, 2 at 2.90 and 1 at 3.03 Å) and 2 Ni at 2.83 Å", "In": "4 Ge (2 at 2.80 and 2 at 2.88 Å) and 8 Sc (4 at 3.19 and 4 at 3.23 Å) [distorted cuboctahedron]", "Ge1": "1 Ni at 2.37 Å, 1 Ge at 2.47 Å, 6 Sc (2 at 2.76, 2 at 2.80 and 2 at 3.01 Å) and 1 In at 2.80 Å", "Ge2": "3 Ni (2 at 2.36 and 1 at 2.43 Å), 5 Sc (1 at 2.78, 2 at 2.84 and 2 at 2.90 Å) and 1 In at 2.88 Å"}, "shortest_distances_of_other_pairs_Å": {"In–In": 3.99}, "lowest_mixture_of_other_formulas": [{"formula": "ScNiGe", "space_group": "Pnma", "share_of_atoms": 0.545, "formation_energy_eV_per_atom": -0.849, "structure_is_from": "the Materials Project"}, {"formula": "ScGe", "space_group": "Cmcm", "share_of_atoms": 0.364, "formation_energy_eV_per_atom": -0.895, "structure_is_from": "the Materials Project"}, {"formula": "In", "share_of_atoms": 0.091}], "energy_above_that_mixture_meV_per_atom": -9}, "notes_on_the_results": {"notes": ["The formation energy is relative to hcp Sc (ferromagnetic in r²SCAN, unlike the real metal; the moments lower that metal by about 40 meV per Sc atom), ferromagnetic fcc Ni, tetragonal In and diamond Ge.", "The relaxed crystal is itself among the listed phases, one built by analogy with a form of Tm₄Ni₂InGe₄.", "No lower state came from starting with parallel or opposed spins."]}, "run_times": {"relaxation_and_ground_state": ["The learned potential PET-OMat, first guess at the structure, which DFT may not use (11 atoms): 10 s on 4 vCPUs (AMD EPYC).", "r²SCAN single point, 4 runs (11 atoms): from 17 s (200 k-points, light settings) to 19 s (60 k-points, spin-polarised) on 4 vCPUs (AMD EPYC), summing to 71 s.", "r²SCAN single point, 9 runs: from 10 s (11 atoms, 200 k-points, spin-polarised, light settings) to 27 s (22 atoms, 96 k-points, spin-polarised, light settings) on 16 vCPUs (AMD EPYC), summing to 2.5 min.", "r²SCAN relaxation (11 atoms, 192 k-points, 5 steps): 16 s on 16 vCPUs (AMD EPYC).", "r²SCAN single point with band energies (11 atoms, 240 k-points, bands at 333 k-points): 18 s on 16 vCPUs (AMD EPYC).", "Together these used 54 vCPU-minutes."]}}